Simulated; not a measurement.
{"material": "amorphous Hf₂Si₂O₅N₂", "defect": "Pb in place of Hf", "method": "These results are calculated by density functional theory, in the hybrid HSE06 unless a key names another functional. The film is modelled by 6 periodic cells, with no surface, which were chosen from 12 for a low energy, a wide gap and few dangling bonds. First the learned potential PET-MAD-S 1.6 quenched them from the melt at about 70 K/ps, with springs to keep hot anions from pairing. r²SCAN then aged each by keeping whichever of over 100 local disturbances lowered it, and r²SCAN+rVV10 relaxed it to zero stress. Plain r²SCAN then relaxed its atoms once more. Each site is a random Hf atom of a cell. The film only relaxes about the defect, and isn't melted or annealed with it, so an impurity that was there during growth may be bonded otherwise. Our plane-wave PAW DFT code relaxed each charge at fixed volume and spin, first in r²SCAN (500 eV) from distorted starts and from the neighbouring charges' structures, and then in HSE06 (450 eV) from the best of those, at Γ. Spin–orbit coupling and zero-point motion are left out. Charged cells have Kumagai and Oba's correction, and vertical levels that of Gake et al., both in our own code, with the film's dielectric constants from perturbation theory in r²SCAN, at Γ in one to three of its cells.", "known_error": "In our tests, mostly on vacancies, H and main-group guests in oxides and nitrides, a site's thermodynamic level in HSE06 moved by 0.05 eV in VASP at the same structures (root mean square), by 0.2 in a cell four times as large, and by 0.2 with 60% more starts, which moved a mean of six sites by 0.1. Most hardly moved, and a few by 1 eV or more. Those starts moved HSE06's vertical levels by 0.4 eV, and formation energies in both HSE06 and r²SCAN by 0.2, apart from two sites in Si₃N₄. Where we compared them, HSE06's gaps of such cells lay from about 1.5 eV under measured ones (SiO₂ and AlN) to about 1 over (Nb₂O₅), so whether a level near an edge is in a real film's gap isn't settled.", "check_against_measurements": "We found no measured level of an identified defect in an amorphous nitride. In HSE06, eleven vertical levels in amorphous oxides were 0.9 eV from measured absorption, photoemission and detrapping energies (root mean square), which misses our bar of 0.6, though an absorption also has the attraction that these leave out. The error in a change was 1.2 eV, against 2.1 for predicting none. HSE06's thermodynamic levels in two silicate glasses failed against redox potentials in melts: under 80% of pairs were in order, and changes were worse than predicting none. A melt compensates each charge and these cells don't, and the errors follow the defect's charge, by about 1 eV for each unit.", "definitions": "A level is the Fermi level at which two relaxed charges are equal in energy, whatever barrier lies between them. A vertical level keeps the atoms of its first charge, and has no attraction between electron and hole. Each method's edges are its own highest filled and lowest empty levels of the same cell with nothing added. They can be tail states, and they and the film's own traps can lie on the miscoordinated atoms that a fast quench leaves. U is the level at which a charge gains an electron less that at which it loses one. It is given only at sites where every carrier is on or beside the defect, and the spin on the Pb changes in both steps with no bond between anions made or broken, so its mean needn't be the difference of the mean levels. A carrier counts as spread if under about half of it lies in a sphere of 15 atoms' volume. So small a cell can't hold a shallow, hydrogen-like state. A state with no unpaired electron is spin-restricted. Each method has its own state of each charge, which is the lowest that it found, except that one with a spread carrier has to be 0.7 eV lower to count, and one with a carrier trapped elsewhere 0.5 eV. Charges that weren't tried can be lower, as the film itself can trap further carriers. A bond is any contact within 0.45 Å of the covalent radii's sum that no third atom bridges at over 80°. Formation energies have the Fermi level at the method's own valence edge, and exchange atoms with fcc Pb and hcp Hf. They leave out what the glass itself gained, where undoing the defect shows a gain. If the Pb held all the change, its formal valence would be the charge plus 4. An atom's spin or share is that in its Voronoi cell.", "charges_tried": ["+1", "0", "−1", "−2"], "site": "5 of 6", "place_angstrom": [9.9, 6.25, 8.95], "bonds_of_the_Hf_that_was_there_in_r2scan": "O at 1.95, O at 2.05, O at 2.09, O at 2.10, O at 2.14, N at 2.33 Å", "the_host_cells_atoms_by_number_of_bonds_in_r2scan": {"Hf": {"4": 2, "5": 2, "6": 10, "7": 6}, "N": {"3": 11, "4": 8, "5": 1}, "O": {"2": 23, "3": 24, "4": 3}, "Si": {"4": 20}}, "structure_before_relaxing_made_from_the_r2scan_host": {"lattice_angstrom": [[10.618, -0.481, -0.106], [-0.513, 11.614, -0.284], [-0.089, -0.256, 11.61]], "positions_angstrom": {"Hf1": [6.09, 10.87, 4.7], "Hf2": [5.88, 0.7, 11.68], "Hf3": [9.76, 3.67, 6.21], "Hf4": [1.76, 4.45, 9.17], "Hf5": [2.47, 8.96, 8.69], "Hf6": [9.91, 1.91, 2.24], "Hf7": [1.46, 0.13, 4.27], "Hf8": [2.86, 9.08, 4.97], "Hf9": [1.27, 7.53, 0.09], "Hf10": [4.61, 1.4, 3.72], "Hf11": [6.99, 8.47, 8.68], "Hf12": [1.08, 6.0, 3.4], "Hf13": [1.81, 0.58, 9.73], "Hf14": [5.32, -0.4, 8.41], "Hf15": [8.43, -0.03, 9.3], "Hf16": [5.89, 6.72, 4.88], "Hf17": [1.42, 6.44, 6.51], "Hf18": [10.07, 9.62, 10.82], "Hf19": [10.38, 9.17, 7.0], "N20": [6.14, 7.63, 6.65], "N21": [10.36, 0.13, 10.39], "N22": [6.43, 0.44, 9.86], "N23": [4.68, 5.22, 5.79], "N24": [2.71, 1.22, 2.49], "N25": [1.7, 9.86, 3.48], "N26": [3.56, 3.17, 3.98], "N27": [1.33, 4.07, 2.5], "N28": [8.08, 9.82, 10.1], "N29": [0.23, 5.09, 7.69], "N30": [3.77, 3.9, 9.77], "N31": [4.62, 10.05, 6.0], "N32": [8.84, 2.13, 9.4], "N33": [4.44, 7.88, 3.98], "N34": [3.41, 7.6, 6.94], "N35": [6.13, 10.68, 0.53], "N36": [3.26, 1.52, 11.28], "N37": [-0.24, 3.24, 0.46], "N38": [10.15, 5.33, 4.83], "N39": [0.63, 1.97, 3.83], "O40": [10.26, 7.29, 3.1], "O41": [2.8, 5.41, 7.72], "O42": [8.35, 2.83, 2.98], "O43": [2.47, 7.1, 2.05], "O44": [5.02, 6.34, 1.87], "O45": [7.47, 2.22, 0.49], "O46": [5.77, 5.27, 11.04], "O47": [8.82, 7.84, 8.15], "O48": [6.4, 3.51, 9.19], "O49": [4.63, 1.17, 7.47], "O50": [4.69, 9.06, 8.51], "O51": [9.15, 0.14, 1.98], "O52": [9.87, 9.94, 2.9], "O53": [4.3, 8.8, 1.39], "O54": [5.83, 2.0, 2.27], "O55": [2.04, 4.97, 5.07], "O56": [7.78, 6.66, 4.2], "O57": [4.47, 3.91, 0.88], "O58": [8.12, 3.71, 7.21], "O59": [2.02, 1.0, 7.81], "O60": [5.23, 5.86, 8.55], "O61": [1.74, 7.43, 4.76], "O62": [2.45, 8.1, 10.43], "O63": [8.56, 4.93, 9.47], "O64": [5.99, 1.1, 5.02], "O65": [6.79, 4.5, 1.77], "O66": [2.13, 4.4, -0.09], "O67": [7.2, 9.95, 3.24], "O68": [10.13, 1.73, 6.39], "O69": [0.36, 5.96, 1.21], "O70": [8.37, 9.26, 0.91], "O71": [1.72, 9.71, 6.63], "O72": [3.01, 10.9, 9.09], "O73": [3.08, 0.7, 5.34], "O74": [7.27, -1.31, 8.09], "O75": [9.26, 10.97, 7.5], "O76": [0.87, 5.91, 10.16], "O77": [10.39, 10.8, 5.43], "O78": [0.55, 10.12, 9.12], "O79": [3.05, 3.07, 6.58], "O80": [-0.44, 8.03, 10.62], "O81": [4.67, 10.92, 3.02], "O82": [0.99, 2.65, 9.65], "O83": [9.69, 7.99, 5.55], "O84": [0.76, 7.8, 7.92], "O85": [1.76, -0.21, 0.22], "O86": [0.51, 9.14, 1.12], "O87": [6.41, 8.04, 10.59], "O88": [8.33, -0.1, 5.69], "O89": [3.76, 11.34, 0.65], "Si90": [7.13, 2.93, 1.91], "Si91": [9.35, 6.81, 4.5], "Si92": [3.2, 1.47, 6.83], "Si93": [5.55, 5.13, 0.95], "Si94": [10.17, 1.83, 10.39], "Si95": [4.04, 7.54, 2.38], "Si96": [8.38, 10.25, 2.23], "Si97": [0.35, 9.21, 2.73], "Si98": [4.81, 8.63, 6.88], "Si99": [9.75, 0.18, 6.35], "Si100": [8.0, 3.52, 8.86], "Si101": [7.07, 9.29, 11.37], "Si102": [0.84, 4.42, 0.93], "Si103": [4.27, 6.06, 7.24], "Si104": [4.78, 10.32, 1.49], "Si105": [3.4, 3.22, 11.27], "Si106": [2.08, 2.71, 3.21], "Si107": [3.43, 4.12, 5.36], "Si108": [5.3, 4.61, 9.61], "Si109": [2.92, 0.67, 0.92], "Pb110": [9.9, 6.25, 8.95]}}, "gap_in_hse06_ev": 4.62, "gap_in_r2scan_ev": 3.65, "levels": [{"charges": "+1/0", "above_valence_edge_in_hse06_ev": 0.57, "below_conduction_edge_in_hse06_ev": 4.05, "above_valence_edge_in_r2scan_ev": 0.08, "notes_on_hse06": ["Here a carrier lies mainly on the film's atoms beyond the defect's first neighbours at charge +1, in a trap that the film has anyway or that the defect made."]}, {"charges": "0/−1", "above_valence_edge_in_hse06_ev": 1.94, "below_conduction_edge_in_hse06_ev": 2.68, "above_valence_edge_in_r2scan_ev": 1.24}, {"charges": "−1/−2", "above_valence_edge_in_hse06_ev": 1.69, "below_conduction_edge_in_hse06_ev": 2.93, "above_valence_edge_in_r2scan_ev": 1.1}, {"charges": "0/−2", "above_valence_edge_in_hse06_ev": 1.82, "below_conduction_edge_in_hse06_ev": 2.8, "above_valence_edge_in_r2scan_ev": 1.17}], "vertical_levels": [{"from_charge": "0", "to_charge": "−1", "above_valence_edge_in_hse06_ev": 3.37, "below_conduction_edge_in_hse06_ev": 1.25}, {"from_charge": "−1", "to_charge": "0", "above_valence_edge_in_hse06_ev": 0.56, "below_conduction_edge_in_hse06_ev": 4.06}, {"from_charge": "−1", "to_charge": "−2", "above_valence_edge_in_hse06_ev": 2.88, "below_conduction_edge_in_hse06_ev": 1.74}, {"from_charge": "−2", "to_charge": "−1", "above_valence_edge_in_hse06_ev": 0.63, "below_conduction_edge_in_hse06_ev": 3.99}], "u_by_charge_in_hse06_ev": {"−1": -0.25}, "states_in_hse06": [{"charge": "+1", "unpaired_electrons": 1, "carriers": "some trapped elsewhere in the film", "lowest_of_the_charges_tried_at_fermi_levels": "below 0.57 eV", "formation_energy_in_r2scan_ev": 8.48, "correction_included_in_hse06_ev": 0.06, "bonds_of_the_added_Pb": "O at 2.03, O at 2.16, O at 2.19, O at 2.20, O at 2.23, N at 2.27 Å", "atoms_with_most_spin": [{"atom": "N21", "spin": 0.78, "from_the_added_atom_angstrom": 5.8, "bonds": "Si at 1.75, Hf at 2.24, Hf at 2.27, Hf at 2.45 Å"}], "unpaired_electrons_tried_in_either_method": [1], "starts": {"HSE06": 3, "r²SCAN": 15}, "largest_force_ev_per_angstrom": 0.025, "relaxed_positions_of_atoms_that_moved_over_0.15_angstrom": {"N20": [6.02, 7.51, 6.71], "O51": [9.26, 0.11, 1.83], "O63": [8.52, 4.89, 9.65], "O67": [7.26, 10.15, 3.27], "O88": [8.25, -0.03, 5.89]}}, {"charge": "0", "unpaired_electrons": 0, "lowest_of_the_charges_tried_at_fermi_levels": "above 0.57 eV and below 1.82 eV", "formation_energy_in_r2scan_ev": 8.56, "bonds_of_the_added_Pb": "O at 2.03, O at 2.15, O at 2.18, O at 2.19, O at 2.22, N at 2.31 Å", "unpaired_electrons_tried_in_either_method": [0], "starts": {"HSE06": 1, "r²SCAN": 14}, "largest_force_ev_per_angstrom": 0.033, "relaxed_positions_of_atoms_that_moved_over_0.15_angstrom": {"O63": [8.49, 4.92, 9.66]}}, {"charge": "−1", "unpaired_electrons": 1, "carriers": "on or beside the defect", "formation_energy_in_r2scan_ev": 9.8, "correction_included_in_hse06_ev": 0.2, "bonds_of_the_added_Pb": "O at 2.13, O at 2.23, O at 2.33, O at 2.36, O at 2.38, N at 2.56 Å", "atoms_with_most_spin": [{"atom": "Pb110", "spin": 0.29}, {"atom": "O63", "spin": 0.28, "from_the_added_atom_angstrom": 2.1, "bonds": "Si at 1.63, Pb at 2.13 Å"}, {"atom": "O47", "spin": 0.12, "from_the_added_atom_angstrom": 2.4, "bonds": "Hf at 1.96, Hf at 2.12, Pb at 2.38 Å"}, {"atom": "N29", "spin": 0.1, "from_the_added_atom_angstrom": 2.6, "bonds": "Hf at 1.95, Hf at 2.13, Hf at 2.15, Pb at 2.56 Å"}], "unpaired_electrons_tried_in_either_method": [1], "starts": {"HSE06": 1, "r²SCAN": 12}, "largest_force_ev_per_angstrom": 0.042, "relaxed_positions_of_atoms_that_moved_over_0.15_angstrom": {"N29": [0.38, 4.91, 7.61], "O47": [8.8, 8.2, 8.04], "O58": [8.18, 3.89, 7.43], "O63": [8.54, 4.74, 9.95], "O68": [9.96, 1.75, 6.3], "Si100": [8.0, 3.5, 9.04], "Pb110": [9.7, 6.16, 8.87]}}, {"charge": "−2", "unpaired_electrons": 0, "carriers": "on or beside the defect", "lowest_of_the_charges_tried_at_fermi_levels": "above 1.82 eV", "formation_energy_in_r2scan_ev": 10.9, "correction_included_in_hse06_ev": 0.65, "bonds_of_the_added_Pb": "O at 2.19, O at 2.36, O at 2.45 Å", "unpaired_electrons_tried_in_either_method": [0, 2], "starts": {"HSE06": 1, "r²SCAN": 18}, "largest_force_ev_per_angstrom": 0.031, "relaxed_positions_of_atoms_that_moved_over_0.15_angstrom": {"Hf9": [1.06, 7.52, -0.13], "N29": [0.43, 4.79, 7.54], "O43": [2.55, 6.98, 2.24], "O47": [8.78, 8.45, 7.98], "O48": [6.35, 3.43, 9.3], "O58": [8.17, 3.89, 7.54], "O63": [8.52, 4.65, 10.11], "O68": [9.86, 1.77, 6.19], "O75": [9.26, 11.14, 7.48], "O84": [0.78, 7.88, 7.78], "O88": [8.3, -0.26, 5.62], "Si100": [7.98, 3.49, 9.16], "Pb110": [9.46, 6.1, 8.78]}}]}